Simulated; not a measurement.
{"formula": "Bi2Ga4O9", "space_group": "Pbam", "property": "core-level binding energy in X-ray photoemission", "of": {"line": "Ga 2p3/2"}, "method": {"name": "HSE06 without the valence electrons' spin–orbit coupling, with a core electron taken out of one atom in a supercell of 60 atoms, and the valence electrons relaxed (ΔSCF)", "program": "dft", "known_error": "In our tests without moments, this calculation in HSE06 put 15 measured lines of elements past Ti too low by 0.4 to 2.8 eV, so only differences between one element's crystals should be set against measurements."}, "notes": ["The hole leaves the supercell charged. The DFT code adds 0.53 eV for its periodic images, with the electrons' permittivity of 4.2 to 4.4 that it gives in r²SCAN.", "Counted from the valence band's top, an energy tells as much of that top as of the atom's charge, and a spectrum that is counted from the Fermi level would lie higher.", "The sites of Ga are numbered as the structure lists them, and a value without a site is the mean over its atoms.", "The energies are the calculation's own, with no measured line to set their scale. In the supercell, the DFT code's search for a lower state of the electrons was off. Satellites, vibrations and surfaces are left out.", "The remaining notes are on the crystal's structure and ground state.", "With spin–orbit coupling a gap in r²SCAN is usually too narrow, so it needn't be nearer the real one than the gap without."], "caution": "The crystal's structure or ground state is in some doubt; see the notes after the results.", "structure": {"cell": {"a": 7.965, "b": 8.309, "c": 5.906}, "sites": [["Bi", "4g", 0.1748, 0.3297, 0], ["Ga", "4e", 0, 0, 0.2582], ["Ga", "4h", 0.1493, 0.6632, 0.5], ["O", "2d", 0, 0.5, 0.5], ["O", "4g", 0.1473, 0.0685, 0], ["O", "4h", 0.1321, 0.0927, 0.5], ["O", "8i", 0.1301, 0.7929, 0.2433]], "relaxed_in": "r²SCAN", "starting_structure": "a measured one from the Crystallography Open Database"}, "values": {"binding_energy_from_the_valence_band_top_eV": 1111.79, "binding_energy_from_the_valence_band_top_by_site_eV": {"Ga1": 1111.76, "Ga2": 1111.82}, "counted_from": "the valence band's top"}, "ground_state": {"method": "r²SCAN", "program": "dft", "energy_above_hull_meV_per_atom": 0, "magnetic_order": "none"}, "notes_on_the_results": {"notes": ["The same calculation in plain r²SCAN gives a mean of 1117.83 eV. Part of that difference is the core's own, and alike in all of the element's crystals.", "The remaining notes are on the crystal's structure and ground state.", "The ground state's band edges weren't searched for again with spin–orbit coupling, so its gap with that may be too wide.", "Without spin–orbit coupling, a wide gap in r²SCAN of an oxide of Bi is typically within about 10% of the measured edge of absorption."]}, "run_times": {"this_property": ["HSE06 single point (30 atoms, 18 k-points): 71 s on 16 vCPUs (AMD EPYC).", "r²SCAN DFPT permittivity and Born charges with their ground state (30 atoms, 24 k-points, 96-point k-mesh for the field's response in a reduced basis): 3.2 min on 16 vCPUs (AMD EPYC).", "pydefect, image-charge correction: 2 s on 4 vCPUs (Intel Xeon).", "HSE06 ΔSCF core-level binding energy from a ground state and a spin-polarised core-hole run, 2 runs (60 atoms, 9 k-points): 14 to 15 min each on 16 vCPUs (AMD EPYC).", "r²SCAN single point (30 atoms, 18 k-points): 8 s on 4 vCPUs (AMD EPYC).", "r²SCAN ΔSCF core-level binding energy from a ground state and a spin-polarised core-hole run, 2 runs (60 atoms, 9 k-points): 41 s each on 16 vCPUs (AMD EPYC).", "Together these used 9.3 vCPU-hours."]}}